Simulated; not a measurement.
{"formula": "CuSO4·5H2O", "space_group": "P-1", "property": "a calculation that gave no result", "of": {"calculation": "magnetocrystalline anisotropy", "settings": {"functional": "r2SCAN", "self-consistent": false}}, "method": {"name": "magnetocrystalline anisotropy, for the crystal as relaxed in r²SCAN+U+rVV10 (U = 3 eV on Cu)", "program": "dft"}, "notes": ["The remaining notes are on the crystal's structure and ground state.", "In our tests on ten oxides and oxychlorides of divalent Cu, the gap in r²SCAN with a U missed measured ones by 0.4 eV on average, and was from 1.0 too narrow to 0.4 too wide.", "r²SCAN+U+rVV10 can choose the wrong magnetic order, or give one to a crystal that really has none."], "caution": "The crystal's structure or ground state is in some doubt; see the notes after the results.", "structure": {"cell": {"a": 5.956, "b": 6.018, "c": 10.435, "alpha": 77.09, "beta": 82.51, "gamma": 72.4}, "sites": [["Cu", "1a", 0, 0, 0], ["Cu", "1g", 0, 0.5, 0.5], ["H", "2i", 0.0832, 0.1871, 0.7061], ["H", "2i", 0.1195, 0.3102, 0.0957], ["H", "2i", 0.1626, 0.635, 0.8828], ["H", "2i", 0.2228, 0.7887, 0.5132], ["H", "2i", 0.2422, 0.6032, 0.6487], ["H", "2i", 0.2941, 0.9063, 0.3049], ["H", "2i", 0.3324, 0.1684, 0.6252], ["H", "2i", 0.3281, 0.0995, 0.3731], ["H", "2i", 0.3424, 0.1811, 0.8741], ["H", "2i", 0.4291, 0.8935, 0.8905], ["S", "2i", 0.3775, 0.5131, 0.2155], ["O", "2i", 0.0182, 0.7353, 0.9208], ["O", "2i", 0.1605, 0.2034, 0.6177], ["O", "2i", 0.1366, 0.6924, 0.5787], ["O", "2i", 0.2059, 0.7514, 0.1862], ["O", "2i", 0.2942, 0.0339, 0.8987], ["O", "2i", 0.3345, 0.3975, 0.3532], ["O", "2i", 0.3636, 0.364, 0.1232], ["O", "2i", 0.3662, 0.9273, 0.3785], ["O", "2i", 0.3792, 0.4563, 0.8006]], "relaxed_in": "r²SCAN+U+rVV10 (U = 3 eV on Cu)", "starting_structure": "a measured one from the Crystallography Open Database"}, "ground_state": {"method": "r²SCAN+U+rVV10", "program": "dft", "energy_above_hull_meV_per_atom": 0, "magnetic_order": "ferromagnetic", "kind_of_order_is_decided_in_this_method": false}, "notes_on_the_results": {"notes": ["The anisotropy is not settled, since second variation couldn't be solved, and self-consistent runs alone aren't made for an order of so low a symmetry. The finest k-mesh has 32 points, with a smearing of 0.05 eV.", "The remaining notes are on the crystal's structure and ground state.", "Its volume ends 5% smaller than in the measured structure from which it began. The calculation leaves out thermal and zero-point expansion.", "Learned potentials relaxed some other structures of this formula and put them higher, and DFT didn't calculate them, so one may still be lower.", "The magnetic order is undecided, since the lowest states are too close to rank with confidence."]}, "run_times": {"this_calculation": ["r²SCAN single point with force-theorem magnetic anisotropy, stopped by an error (42 atoms, 32 k-points, spin-polarised): 54 s on 16 vCPUs (AMD EPYC).", "r²SCAN single point (42 atoms, 32 k-points, spin-polarised): 43 s on 16 vCPUs (AMD EPYC).", "pymatgen, Ewald sums of magnetic dipoles: 1 s on 4 vCPUs (AMD EPYC).", "Together these used 26 vCPU-minutes."]}}